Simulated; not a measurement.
{"formula": "K2AuOH", "space_group": "P2_1/m", "property": "orbital make-up of the electronic states", "method": {"name": "r²SCAN, with Löwdin's projections of the states", "program": "our DFT code", "known_error": "In our tests on 61 crystals, our DFT code and VASP agreed within 0.05 eV on a centre and 1 point on a share nine times in ten, but another choice of orbitals often changes a share by 10 to 60% of itself, and typically moves a centre by 0.1 eV, or by 0.3 for an early metal's d and 0.7 for a metal's p."}, "notes": ["Our DFT code projects the states on free atoms' orbitals, made orthogonal by Löwdin's method, and our own script averages over energy, so counts and shares are approximate.", "A shell's centre is the mean energy of the middle 80% of its filled states, over all its element's atoms, and its marks are the means around their 10% and 90% points. Its count includes its share of the bonds, so a formally empty shell has one too.", "What a shell has below the lowest energy that is counted, as in the 2s bands of N, O and F, is left out, so its count can be short.", "Energies are from the valence-band top, and states are counted down to −12 eV, or −17 for K 3p. A shell may have gaps between its marks, so its centre is a mean and needn't be a level. Weight in a distant band can pull a mark far out, and the centre too.", "The shares of the highest filled and the lowest empty state are means over any states that are degenerate with them. Those within 0.3 eV can differ, since a flatter band nearby can outweigh that state.", "These states are calculated without spin–orbit coupling, which would split Au 5d.", "The remaining notes are on the crystal's structure and ground state.", "In our tests on compounds of Rh, Ir, Pd, Pt or Au with oxygen or a halogen, the gap in r²SCAN was typically 30 to 50% narrower than HSE06's, which may itself be too wide."], "caution": "Some of these results are doubtful; see the notes after them.", "structure": {"cell": {"a": 6.792, "b": 4.125, "c": 8.715, "beta": 108.63}, "sites": [["K", "2e", 0.1985, 0.25, 0.3784], ["K", "2e", 0.2069, 0.25, 0.9669], ["Au", "2e", 0.668, 0.25, 0.2977], ["O", "2e", 0.8117, 0.25, 0.8289], ["H", "2e", 0.6614, 0.25, 0.7888]], "relaxed_in": "r²SCAN", "starting_structure": "a calculated one, made by putting other elements into a structure from the Materials Project or the Crystallography Open Database and relaxing it with the learned potential PET-OMat"}, "values": {"filled_shells": {"K 3p": {"electrons_per_atom": 6.0, "centre_eV": -12.6, "lower_mark_eV": -12.8, "upper_mark_eV": -12.4}, "Au 5d": {"electrons_per_atom": 9.9, "centre_eV": -1.56, "lower_mark_eV": -1.7, "upper_mark_eV": -1.4}, "O 2p": {"electrons_per_atom": 5.2, "centre_eV": -1.81, "lower_mark_eV": -4.7, "upper_mark_eV": -0.8}, "H 1s": {"electrons_per_atom": 0.3, "centre_eV": -4.7, "lower_mark_eV": -4.7, "upper_mark_eV": -4.7}}, "shares_within_0.3_eV_of_the_valence_band_top_percent": {"O 2p": 10, "Au 5d": 9, "the rest": 81}, "shares_within_0.3_eV_of_the_conduction_band_bottom_percent": {"O 2p": 2, "H 1s": 1, "the rest": 96}, "shares_of_the_highest_filled_state_percent": {"Au 5d": 10, "O 2p": 4, "the rest": 86}, "shares_of_the_lowest_empty_state_percent": {"H 1s": 1, "O 2p": 1, "the rest": 98}}, "ground_state": {"method": "r²SCAN", "program": "our DFT code", "energy_above_hull_meV_per_atom": 30, "magnetic_order": "none"}, "notes_on_the_results": {"notes": ["The highest energy at which K 3p holds most of the states is −12.35 eV, and the next band begins 7.55 eV above that.", "The rest of the states lies in shells that aren't named, such as most elements' outer s, or in no orbital, as between the atoms. At the valence-band top and conduction-band bottom it is so large that the named shells are a poor description. Most metals' empty p shells aren't projected on, so their neighbours' counts and shares take in part of that weight."]}, "run_times": {"this_property": ["Our DFT code, r²SCAN single point with density of states (10 atoms, 72 k-points, 882-point k-mesh for the density of states): 30 s on 16 vCPUs (Intel Xeon)."]}}